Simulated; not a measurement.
{"formula": "CsTi3Bi5", "space_group": "P6/mmm", "property": "relaxed structure and ground state", "method": {"name": "revPBE+D3", "program": "dft", "in_general": "The crystal is relaxed with density functional theory in a plane-wave PAW code, using revPBE+D3, with spin. That is revPBE, a GGA functional, with the D3(BJ) correction for dispersion forces. DFT starts from a learned potential's guess (PET-MAD or PET-OMat) where that lies near the starting structure, and from the starting structure too where the guess goes far. A few collinear magnetic orders are tried wherever a moment survives, and the relaxation keeps the starting symmetry unless such an order lowers it. All this is at 0 K, for perfectly ordered crystals, without zero-point energy, spin–orbit coupling or a Hubbard U."}, "structure": {"cell": {"a": 5.729, "c": 9.034}, "sites": [["Cs", "1a", 0, 0, 0], ["Ti", "3g", 0.5, 0, 0.5], ["Bi", "1b", 0, 0, 0.5], ["Bi", "4h", "1/3", "2/3", 0.2305]], "relaxed_in": "revPBE+D3", "starting_structure": "a calculated one from the Open Quantum Materials Database", "before_relaxation": {"space_group": "P6/mmm", "cell": {"a": 5.799, "c": 9.372}, "sites": [["Cs", "1a", 0, 0, 0], ["Ti", "3g", 0.5, 0, 0.5], ["Bi", "1b", 0, 0, 0.5], ["Bi", "4h", "1/3", "2/3", 0.2387]]}}, "values": {"volume_Å3_per_atom": 28.53, "density_g_per_cm3": 8.55, "formation_energy_eV_per_atom": -0.256, "band_gap_eV": 0.0, "magnetic_order": "none"}, "notes_on_the_results": {"notes": ["Relaxed CsTi₃Bi₅: space group P6/mmm, 9 atoms in the primitive cell, 28.53 Å³ per atom, 8.55 g/cm³", "Neighbours: Cs has 14 Bi (12 at 3.91 and 2 at 4.52 Å). Ti has 4 Ti at 2.86 Å and 6 Bi (2 at 2.86 and 4 at 2.94 Å). Bi1 has 6 Ti at 2.86 Å, 12 Bi at 4.11 Å and 2 Cs at 4.52 Å. Bi2 has 3 Ti at 2.94 Å, 3 Bi at 3.31 Å and 3 Cs at 3.91 Å.", "Formation energy: −0.256 eV per atom, from bcc Cs (space group Im-3m), ω-Ti (space group P6/mmm; revPBE+D3 puts this form 19 meV per atom lower than hcp Ti) and rhombohedral Bi (space group R-3m).", "Magnetism: no moments. No lower state came from starting with parallel or opposed spins.", "Band gap (revPBE+D3): none, so it is a metal. The density of states at the Fermi level, averaged over about 0.1 eV, is 0.48 per eV per atom."]}, "run_times": {"this_calculation": ["The learned potential PET-MAD, first guess at the structure, which DFT may not use (9 atoms): 19 s on 4 vCPUs (AMD EPYC).", "revPBE+D3 single point, 10 runs: from 14 s (9 atoms, 144 k-points, light settings) to 58 s (18 atoms, 72 k-points, spin-polarised, light settings) on 4 vCPUs (Intel Xeon), summing to 4.6 min.", "revPBE+D3 relaxation, 2 runs (9 atoms, 196 k-points): 24 s (2 steps) and 45 s (6 steps) on 4 vCPUs (Intel Xeon).", "revPBE+D3 single point with band energies (9 atoms, 245 k-points, bands at 95 k-points): 40 s on 4 vCPUs (Intel Xeon).", "s-dftd3, D3 dispersion energies at several volumes (9 atoms): 1 s on 4 vCPUs (Intel Xeon).", "Together these used 27 vCPU-minutes."]}}